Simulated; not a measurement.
{"formula": "Ba2LaPaO6", "space_group": "P2_1/c", "property": "spin–orbit splittings at the band edges", "method": {"name": "r²SCAN with spin–orbit coupling", "program": "dft", "known_error": "In our tests on 11 semiconductors with no atom heavier than tellurium, r²SCAN's split-off energies were typically 5% under the measured ones (in Carrier and Wei, arXiv:cond-mat/0403409), while its gaps are usually too narrow, and its spin splittings have had only one test against measurement (Sakano et al., arXiv:1205.3005)."}, "notes": ["The bands, and so the gap, were made self-consistent with spin–orbit coupling, with no atom moved.", "The crystal has an inversion, which with time reversal keeps every level twofold, so no band's spins are split.", "Coordinates of k are in the reciprocal axes of the conventional cell.", "The remaining notes are on the crystal's structure and ground state.", "Few compounds of Pa have been made, so a missing competing phase is likelier than usual.", "Where empty 5f levels set the gap, that in r²SCAN can be far narrower than a hybrid functional's, and we haven't tested it against measurement.", "With spin–orbit coupling a gap in r²SCAN is usually too narrow, so it needn't be nearer the real one than the gap without."], "structure": {"cell": {"a": 6.307, "b": 6.345, "c": 10.91, "beta": 125.12}, "sites": [["Ba", "4e", 0.2589, 0.031, 0.7498], ["La", "2a", 0, 0, 0], ["Pa", "2d", 0.5, 0, 0.5], ["O", "4e", 0.1737, 0.0279, 0.2636], ["O", "4e", 0.2727, 0.7007, 0.0463], ["O", "4e", 0.3515, 0.225, 0.051]], "relaxed_in": "r²SCAN", "starting_structure": "a calculated one from the Alexandria database"}, "values": {"r²SCAN_gap_without_the_coupling_eV": 3.76, "r²SCAN_gap_with_the_coupling_eV": 3.39, "valence_top_at": "Γ", "conduction_bottom_at": "zone-boundary point k = (0.5, 0, 0)", "valence_spin_splitting_meV": 0, "valence_spin_splitting_coefficient_α_eV_Å": 0, "conduction_spin_splitting_meV": 0, "conduction_spin_splitting_coefficient_α_eV_Å": 0}, "ground_state": {"method": "r²SCAN", "program": "dft", "energy_above_hull_meV_per_atom": 0, "magnetic_order": "none"}, "notes_on_the_results": {"notes": ["Without the coupling, neither edge is a threefold level that lies clear of the other bands, so no split-off energy is given."]}, "run_times": {"this_property": ["r²SCAN+SOC single point with band energies (20 atoms, 36 k-points, with a search for the band edges over many further k-points): 34 s on 16 vCPUs (Intel Xeon)."]}}